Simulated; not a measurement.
{"formula": "Li2PbP2O7", "space_group": "R32", "property": "refractive index and optical absorption", "method": {"name": "r²SCAN by independent particles, moved to HSE06's gap, without excitons, local fields, phonons or spin–orbit coupling", "program": "dft", "known_error": "In our tests on 54 crystals with direct gaps over 1.2 eV, it missed the refractive index measured below the gap by 3% on average, while Abbe numbers were about a quarter too high, and absorption near the edge was often only half the measured."}, "notes": ["If p, d or f levels of Pb form a band edge, spin–orbit coupling mixes them, which can shrink the spread between polarisations.", "The onsets share the error of HSE06's gap. In our tests on 56 compounds of Tl, Pb or Bi, HSE06 without spin–orbit coupling missed the measured gap by 0.5 eV on average, and was usually too wide.", "Coordinates of k are in the reciprocal axes of the conventional cell.", "The remaining notes are on the crystal's structure and ground state.", "The gap in r²SCAN is typically 20 to 30% too narrow, by our tests.", "With spin–orbit coupling a gap in r²SCAN is usually too narrow, so it needn't be nearer the real one than the gap without."], "caution": "Some of these results are doubtful; see the notes after them.", "values": {"refractive_index_at_long_wavelengths": 1.64, "electronic_permittivity": 2.69, "refractive_index_at_589_nm": 1.66, "birefringence_at_long_wavelengths": 0.001, "birefringence_at_589_nm": 0.002, "abbe_number": 44, "onset_of_direct_absorption_at_1_per_μm_eV": 6.03, "onset_above_band_gap_eV": 0.1, "onset_of_direct_absorption_at_10_per_μm_eV": 6.28, "direct_absorption_at_589_nm_per_μm": 0, "efficiency_of_an_ideal_solar_cell_0.5_μm_thick_by_direct_absorption_percent": 0.0}, "structure": {"cell": {"a": 5.27, "c": 21.622}, "sites": [["Li", "6c", 0, 0, 0.245], ["Pb", "3a", 0, 0, 0], ["P", "6c", 0, 0, 0.4265], ["O", "3b", 0, 0, 0.5], ["O", "18f", 0.029, 0.2905, 0.4068]], "relaxed_in": "r²SCAN", "starting_structure": "a calculated one from the Alexandria database"}, "ground_state": {"method": "r²SCAN", "program": "dft", "energy_above_hull_meV_per_atom": 60, "magnetic_order": "none"}, "notes_on_the_results": {"notes": ["Every transition is moved up by 0.89 eV, which makes the least direct gap 5.99 eV, as in HSE06. The band gap in HSE06 is 5.92 eV, and without phonons nothing is absorbed between the two.", "The transition across r²SCAN's least direct gap, at the zone-boundary point k = (0, 0, 1.5), is allowed: its Kane energy 2|p|²/m is 1.30 eV, as a mean over polarisations (0.00 across c and 3.9 along c).", "Some polarisation reaches 1 per μm at 5.99 eV, and at 6.24 eV all of them do, a spread of 0.25 eV. By axis, it is first reached at 6.24 eV across c and 5.99 eV along c.", "Up to 13 eV, the mean ε₂, smoothed by 0.1 eV, has 5 peaks, of which the lowest in energy and the most prominent are 2.6 at 7.0 eV, 3.1 at 8.3 eV, 2.5 at 9.1 eV and 2.9 at 11.8 eV.", "Spin–orbit coupling, which is left out, narrows the least direct gap by 0.62 eV, and may move the onsets by as much."]}, "run_times": {"this_property": ["HSE06 single point with band energies (12 atoms, 36 k-points, bands at 3 k-points): 18 s on 16 vCPUs (Intel Xeon).", "r²SCAN single point with independent-particle optics (12 atoms, 108 k-points, 74 bands, k·p interpolation between the k-points): 43 s on 4 vCPUs (Intel Xeon).", "r²SCAN single point with independent-particle optics (12 atoms, 108 k-points, 1 k-point for the optics, 24 empty bands): 17 s on 4 vCPUs (Intel Xeon).", "Together these used 8.8 vCPU-minutes."]}}